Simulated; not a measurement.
{"formula": "Ca3Lu4O9", "space_group": "R3", "property": "piezoelectric response", "method": {"name": "r²SCAN, from the Berry phases and stresses of strained cells, the Born charges and the vibrations at Γ, at 0 K", "program": "dft", "known_error": "In our tests of r²SCAN on three crystals like wurtzite, d₃₃ was 2 to 20% from the measured one, and a soft crystal's coefficients, or those whose electrons' and atoms' parts largely cancel, can be much further off."}, "notes": ["The coefficients are the independent ones of one domain, in Voigt's notation, with x along a and y in the plane of a and b. e is for a held strain, and d for a free crystal. Both change sign in the inverted crystal.", "The remaining notes are on the crystal's structure and ground state.", "The gap in r²SCAN is typically 20 to 30% too narrow, by our tests."], "structure": {"cell": {"a": 5.705, "c": 24.493}, "sites": [["Ca", "3a", 0, 0, 0], ["Ca", "3a", 0, 0, 0.1749], ["Ca", "3a", 0, 0, 0.5614], ["Lu", "3a", 0, 0, 0.3054], ["Lu", "3a", 0, 0, 0.4308], ["Lu", "3a", 0, 0, 0.7431], ["Lu", "3a", 0, 0, 0.8702], ["O", "9b", 0.0246, 0.7167, 0.3701], ["O", "9b", 0.0585, 0.3444, 0.4793], ["O", "9b", 0.0575, 0.7159, 0.919]], "relaxed_in": "r²SCAN", "starting_structure": "a guess, made by putting other elements into another crystal's structure, and relaxing or resizing it with learned potentials"}, "values": {"largest_longitudinal_e_C_per_m2": 0.47, "largest_longitudinal_d_pC_per_N": 5.0, "largest_shear_d_pC_per_N": 10.3, "size_of_hydrostatic_d_pC_per_N": 0.5, "largest_longitudinal_g_mV_m_per_N": 35.6, "largest_thickness_coupling_k2_percent": 0.8, "largest_shear_thickness_coupling_k2_percent": 2.7, "largest_clamped_film_e31f_C_per_m2": 0.59, "largest_harvesting_figure_GPa": 2.6, "e_C_per_m2": {"e11": -0.22, "e14": 0.02, "e15": 0.35, "e22": 0.03, "e31": 0.26, "e33": -0.3}, "d_pC_per_N": {"d11": -1.6, "d14": 1.0, "d15": 9.7, "d22": 0.6, "d31": 1.1, "d33": -1.7}, "elastic_constants_GPa": {"C11": 229, "C12": 106, "C13": 66.7, "C33": 267, "C44": 35.5, "C14": 4.2, "C15": -2.1}}, "ground_state": {"method": "r²SCAN", "program": "dft", "energy_above_hull_meV_per_atom": 96, "magnetic_order": "none"}, "notes_on_the_results": {"notes": ["The longitudinal e is largest in size along (x, y, z) = (0.42, 0.80, 0.43), at +0.47 C/m². Of that, −0.14 comes from the electrons with the atoms held, and +0.61 from the atoms' shifts.", "A plate's most nearly longitudinal thickness vibration has a coupling k² of up to 0.8%, with the plate's normal along (x, y, z) = (0.38, 0.79, 0.48). Along it, the static permittivity with the cell held is 15.4, and the stiffness against stretching is 200 GPa. A shear thickness vibration's k² is up to 2.7%, with the normal along (x, y, z) = (0.62, 0.78, −0.02). Its motion is along (x, y, z) = (−0.09, 0.06, 0.99), with an e of 0.35 C/m² in size and a stiffness at zero field of 35.3 GPa. The static permittivity along that normal is 14.3.", "In a film that its substrate holds in the plane, the transverse coefficient e₃₁,f, which is the charge on its faces for a stretch in the plane, is up to 0.59 C/m² in size, with the film's normal along (x, y, z) = (−0.94, 0.00, 0.35). With that normal, e₃₁,f is −0.59 C/m² for a stretch along (x, y, z) = (0.35, 0.05, 0.94), against −0.31 for one across that. Of the −0.59, +0.01 comes from the electrons with the atoms held, and −0.60 from the atoms' shifts, to which the vibration at 196 cm⁻¹ (43% O, 34% Lu and 23% Ca, by kinetic energy) gives −0.44. The harvesting figure e₃₁,f²/ε is up to 2.6 GPa, with the normal along (x, y, z) = (−0.94, 0.00, 0.34), where the film's relative permittivity is 15.1.", "In size, the largest longitudinal d is 5.0 pC/N, along (x, y, z) = (0.35, 0.81, 0.48). The largest voltage coefficient g of a plate with electrodes on its faces, which is d over the free crystal's permittivity, both along its normal, is 35.6 mV m/N, along (x, y, z) = (0.35, 0.82, 0.45). The largest shear coefficient of any cut is 10.3 pC/N in size, with the field along (x, y, z) = (−0.12, 0.99, 0.00), and the shear in a plane that contains the field. The hydrostatic coefficient, which is the polarisation that an equal pressure on all sides gives, is 0.5 pC/N in size. For a field along the polar axis, in whichever sense gives the larger result, the least of the three principal strain coefficients is −1.1 pC/N."]}, "run_times": {"this_property": ["r²SCAN DFPT Γ-point phonons, permittivity and Born charges with their ground state (16 atoms, 49 k-points, further k-points of its own for the field's response): 48 s on 16 vCPUs (AMD EPYC).", "r²SCAN single point with Berry-phase polarisation (16 atoms, 5×5×5 k-mesh): 81 s on 4 vCPUs (AMD EPYC).", "r²SCAN single point with Berry-phase polarisation, 4 runs (16 atoms, 5×5×5 k-mesh): 47 to 58 s each on 16 vCPUs (AMD EPYC), summing to 3.4 min.", "Together these used 73 vCPU-minutes."]}}